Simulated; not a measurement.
{"formula": "V2CrCo", "space_group": "P4/mmm", "property": "optical response and colour of a metal", "method": {"name": "r²SCAN", "program": "dft", "known_error": "In our tests on 21 metals, its reflectance near 633 nm missed the measured one by 4 percentage points in the median, but by 19 to 28 in copper, TiN and AuAl₂, and in an earlier test by 38 in VN."}, "notes": ["The spectrum is that of independent particles, without local fields or spin–orbit coupling. The free electrons' damping isn't calculated, but taken as 0.1 eV. The transitions between bands are smeared by 0.1 eV, and their lifetimes, which would smooth peaks and dips, are left out.", "A reflectance is a flat surface's at normal incidence, and the colour is that of its mirror reflection in daylight. They and ε are means over polarisations. The film is free-standing and has that mean ε, and the sunlight is AM1.5G. The sphere is far smaller than the wavelength, and a value for a range is a mean over photon energy. The dip is the lowest clear local minimum from 390 to 750 nm, and its place is only rough.", "These are the figures of the magnetic order that is given, and can change much with that order. The plasma energy and colour can be far off if the moments are false.", "The lowest plasmon is taken as the first energy at which ε₁ rises through zero with an ε₂ under 2, or under 5 if that zero is sharp. The strongest peak of energy loss can lie far higher. Over 8 eV ε₁ often grazes zero, so the plasmon can be many eV wide, and another zero could have counted. Its energy hasn't been tested against measurement.", "The remaining notes are on the crystal's structure and ground state.", "r²SCAN puts the magnetic metals Cr, Fe and Co too low in energy beside many of their compounds, so one that has been made can seem unstable, most of all where that element is among its competing phases.", "r²SCAN can give a metal moments that are too large, or that the real one lacks, and can choose the wrong order."], "values": {"unscreened_plasma_energy_of_free_electrons_eV": 4.68, "least_unscreened_plasma_energy_over_polarisations_eV": 4.49, "polarisation_of_plasmon_and_onset": "along c", "lowest_plasmon_eV": 12.71, "interband_onset_eV": null, "reflectance_percent": {"450 nm": 59, "550 nm": 59, "633 nm": 54, "650 nm": 53}, "permittivity_at_633_nm": {"ε1": 15, "ε2": 27}, "dip_in_reflectance": {"wavelength_nm": 670, "reflectance_percent": 53}, "interband_ε2": {"0.5 eV": 41, "0.75 eV": 39, "1 eV": 40, "1.25 eV": 35, "1.5 eV": 29, "2 eV": 28, "3 eV": 33, "5 eV": 9.0}, "colour_CIELAB": {"L*": 81, "a*": -2, "b*": -2, "C*": 3}, "sunlight_absorbed_by_an_opaque_piece_percent": 40, "daylight_through_a_10_nm_film_percent": 12, "width_of_hyperbolic_range_eV": 0.0, "absorption_of_a_small_sphere_in_water_um2_per_um3": {"400 to 700 nm": 7.3, "700 to 1350 nm": 4.0}, "mean_interband_ε2_from_800_to_2500_nm": 36}, "structure": {"cell": {"a": 4.084, "c": 2.914}, "sites": [["V", "2e", 0, 0.5, 0.5], ["Cr", "1a", 0, 0, 0], ["Co", "1c", 0.5, 0.5, 0]], "relaxed_in": "r²SCAN", "starting_structure": "a calculated one from the Alexandria database"}, "ground_state": {"method": "r²SCAN", "program": "dft", "energy_above_hull_meV_per_atom": 42, "magnetic_order": "ferrimagnetic"}, "notes_on_the_results": {"notes": ["The free electrons' plasma energy is 4.68 eV (4.5 across c and 5.0 along c). The plasmon is given for light polarised along c, where the crystal conducts best. That polarisation's ε₁ first rises through zero at 0.97 eV, but with an ε₂ of 41 that is too damped to count as a plasmon. The lowest zero that is sharp, or has little loss, is the plasmon at 12.71 eV.", "Up to 8 eV, the mean ε₂ of the transitions between bands has a local peak of 35 at 2.3 eV. For light polarised along c, the ε₂ of the transitions between bands is already over 1 at 0.3 eV, the lowest energy that is looked at, so no onset is given. A clear window, in which it stays under 1 just above the plasmon, is looked for only where the plasmon lies under 5 eV.", "At 633 nm, depending on the polarisation, it reflects 55% across c and 52% along c, a contrast of 3 points.", "The absorption of a small sphere of it in water has no strong, clear peak between 0.5 and 5 eV, but rises to 41 μm² per μm³ by 5 eV. The sphere's plasmon needs ε₁ near −3.5 and a small ε₂.", "From 0.70 eV to 0.97 eV, ε₁ is negative for one polarisation and positive for another, and that is the widest of several such stretches. But to count as hyperbolic it has to be larger in size than ε₂ in both, and no such range is 0.05 eV wide. Within that stretch it comes nearest at 0.75 eV, where ε is 5.5 + 42i across c and −6.6 + 48i along c."]}, "run_times": {"this_property": ["r²SCAN single point with independent-particle optics (4 atoms, 4,096 k-points, 67 bands, k·p interpolation between the k-points, spin-polarised): 3.5 min on 4 vCPUs (Intel Xeon)."]}}